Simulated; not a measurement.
{"formula": "Mg5Au4Ga", "space_group": "P4/mmm", "property": "Mössbauer parameters", "of": {"nucleus": "197Au"}, "method": {"name": "r²SCAN", "program": "dft", "known_error": "Those of linear gold(I) were 11 to 38% too small, and those of square-planar gold(III) up to 1.9 mm/s off, most of all where the measured one is near zero."}, "notes": ["Spin–orbit coupling is left out, which can move the gradients at and beside Au. In our tests it moved some heavy elements' by next to nothing, and Bi's in Bi₂Se₃ by over half.", "The line was fitted to shifts from −1.47 to +2.45 mm/s, so one outside that range may be further off."], "caution": "Some of these results are doubtful; see the notes after them.", "values": {"sites": {"Au1": {"isomer_shift_mm_per_s": null, "quadrupole_splitting_mm_per_s": -0.12}, "Au2": {"isomer_shift_mm_per_s": null, "quadrupole_splitting_mm_per_s": -0.04}}}, "structure": {"cell": {"a": 3.302, "c": 16.236}, "sites": [["Mg", "1a", 0, 0, 0], ["Mg", "2g", 0, 0, 0.1985], ["Mg", "2g", 0, 0, 0.3949], ["Au", "2h", 0.5, 0.5, 0.0997], ["Au", "2h", 0.5, 0.5, 0.2991], ["Ga", "1d", 0.5, 0.5, 0.5]], "relaxed_in": "r²SCAN", "starting_structure": "a calculated one from the Alexandria database"}, "ground_state": {"method": "r²SCAN", "program": "dft", "energy_above_hull_meV_per_atom": 20, "magnetic_order": "none"}, "notes_on_the_results": {"notes": ["The parameters are for atoms at rest. Velocities are for the γ ray of 77.3 keV. The splitting has the sign of eQVzz, for the ground level's tabulated quadrupole moment Q of +547 mb (Stone, IAEA, INDC(NDS)-0833, 2021). A site's number counts its element's sites in the structure's order.", "At Au1 the isomer shift comes out as +4.34 mm/s.", "At Au1, a coarser mesh of k-points changes the quadrupole splitting by 0.06 mm/s.", "So its gradient, in 10²¹ V/m², isn't given as a value: Vzz = −1.10 along c and η = 0.", "At Au2 the isomer shift comes out as +4.43 mm/s.", "At Au2, a coarser mesh of k-points changes the quadrupole splitting by 0.03 mm/s.", "So its gradient, in 10²¹ V/m², isn't given as a value: Vzz = −0.36 along c and η = 0.", "By Löwdin's projections in the DFT code, Au1's d orbitals hold 9.83 electrons, and dxy + dx²−y² − (dxz + dyz)/2 − dz² is 0.00, with z along the axis of Vzz; Au2's d orbitals hold 9.82 electrons, and dxy + dx²−y² − (dxz + dyz)/2 − dz² is +0.01, with z along the axis of Vzz. These counts move charge from anions to cations, so they compare only between sites with like neighbours, and to about 0.03 electron. A positive imbalance makes Vzz more positive, but uneven p orbitals, which aren't counted, often outweigh it.", "The isomer shift is against a source in Pt, from the density at the nucleus by a straight line that is fitted to the measured shifts of 12 sites. It misses those by nearly a fifth of their range, so the shift isn't given as a value."]}, "run_times": {"this_property": ["r²SCAN single point with electric field gradients (10 atoms, 2,352 k-points): 2.0 min on 4 vCPUs (Intel Xeon).", "r²SCAN single point with electric field gradients on a coarser k-mesh as a check (10 atoms, 1,024 k-points): 18 s on 4 vCPUs (AMD EPYC).", "r²SCAN single point (10 atoms, 484 k-points): 21 s on 4 vCPUs (AMD EPYC).", "Together these used 11 vCPU-minutes."]}}